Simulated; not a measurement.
{"formula": "Ba2Zr7O16", "space_group": "R-3", "property": "Seebeck coefficient against doping and temperature", "of": {"carriers": "holes"}, "method": {"name": "Boltzmann equation at a constant relaxation time, on HSE06's bands with spin–orbit coupling, as our own script fitted them to its levels and r²SCAN's", "program": "The DFT code and BoltzTraP2 26.3.1", "known_error": "In our only tests with gaps over 1 eV in r²SCAN, on three oxides and TiCoSb, whose gaps reach 2.2 eV, it fell short of all 14 measured coefficients, typically by a third. Our checks add no k-points between the lines that a note describes, so a value can occasionally be off by several times what they show, above all where many bands cross near an edge, as in a supercell."}, "notes": ["Each mass is that of one parabolic band with as many holes and the same conductivity or Seebeck coefficient.", "The values without an axis are for grains of all orientations side by side.", "While one sign of carrier conducts, the coefficient depends on how the relaxation time changes with energy, and not on its length. The second set of values has scattering in proportion to the density of states, which in doped crystals missed measurements by more, nearly always falling short, and sometimes had the wrong sign.", "Doping only moves the Fermi level in the static crystal's bands, which is crude at 10²¹ per cm³. Phonon drag and polarons are left out, and whether the crystal can be so doped or so heated isn't calculated.", "The remaining notes are on the crystal's structure and ground state.", "The gap in r²SCAN is typically 20 to 30% too narrow, by our tests."], "caution": "Some of these results are doubtful; see the notes after them.", "values": {"net_doping_per_cm3": [1e+18, 1e+19, 1e+20, 1e+21], "seebeck_coefficient_microvolt_per_K": {"300 K": [644, 446, 250, 95], "600 K": [751, 553, 357, 180], "900 K": [813, 614, 417, 227]}, "seebeck_coefficient_with_scattering_by_density_of_states_microvolt_per_K": {"300 K": [612, 414, 219, 15], "600 K": [681, 482, 284, 91], "900 K": [735, 536, 338, 144]}, "seebeck_coefficient_by_axis_microvolt_per_K": {"a": {"300 K": [644, 446, 249, 85], "600 K": [744, 545, 349, 171], "900 K": [804, 606, 409, 219]}, "c": {"300 K": [650, 454, 281, 253], "600 K": [856, 658, 462, 267], "900 K": [884, 686, 487, 287]}}, "conductivity_over_relaxation_time_1e18_per_ohm_m_s": {"300 K": [0.0092, 0.092, 0.91, 7.4], "600 K": [0.0068, 0.068, 0.67, 5.8], "900 K": [0.0049, 0.049, 0.49, 4.4]}, "conductivity_over_relaxation_time_by_axis_1e18_per_ohm_m_s": {"a": {"300 K": [0.013, 0.13, 1.3, 11], "600 K": [0.0095, 0.095, 0.93, 7.8], "900 K": [0.0066, 0.066, 0.65, 5.8]}, "c": {"300 K": [0.001, 0.0099, 0.09, 1.2], "600 K": [0.0014, 0.014, 0.14, 1.7], "900 K": [0.0015, 0.015, 0.16, 1.6]}}, "fermi_level_below_the_valence_band_top_eV": {"300 K": [-0.13, -0.07, -0.01, 0.09], "600 K": [-0.33, -0.21, -0.09, 0.05], "900 K": [-0.56, -0.38, -0.2, -0.01]}, "conductivity_mass_in_electron_masses": {"300 K": [3.0, 3.0, 3.1, 3.8], "600 K": [4.1, 4.2, 4.2, 4.9], "900 K": [5.7, 5.8, 5.8, 6.4]}, "seebeck_mass_in_electron_masses": {"300 K": [3.2, 3.2, 3.2, 3.4], "600 K": [3.7, 3.7, 3.7, 4.0], "900 K": [4.0, 4.0, 4.0, 4.0]}, "highest_power_factor_over_relaxation_time_1e10_W_per_m_K2_s": {"300 K": 7.0, "600 K": 19, "900 K": 23}, "doping_at_that_power_factor_per_cm3": {"300 K": 3e+20, "600 K": 1e+21, "900 K": 1e+21}, "seebeck_coefficient_at_that_power_factor_microvolt_per_K": {"300 K": 158, "600 K": 180, "900 K": 227}, "gap_of_these_bands_eV": 5.42}, "structure": {"cell": {"a": 6.479, "c": 27.197}, "sites": [["Ba", "6c", 0, 0, 0.3337], ["Zr", "3a", 0, 0, 0], ["Zr", "18f", 0.0021, 0.3689, 0.8837], ["O", "6c", 0, 0, 0.2342], ["O", "6c", 0, 0, 0.4315], ["O", "18f", 0.0054, 0.2693, 0.9551], ["O", "18f", 0.0132, 0.2889, 0.1374]], "relaxed_in": "r²SCAN", "starting_structure": "a calculated one from the Materials Project"}, "ground_state": {"method": "r²SCAN", "program": "dft", "energy_above_hull_meV_per_atom": 34, "magnetic_order": "none"}, "notes_on_the_results": {"notes": ["The bands are r²SCAN's, corrected by a fit to HSE06's own levels at 34 k-points. Near the edges the fit misses a point that is left out of it by about 3 meV, on average.", "The bands have a gap of 5.42 eV, against a gap of 4.35 eV in r²SCAN with spin–orbit coupling.", "Within 0.3 eV of their top, the valence bands have maxima at the zone-boundary point k = (0, 0, 1.5) (one valley), at Γ (one valley, 0.15 eV lower), at Γ (one valley, 0.19 eV lower) and at a point near k = (0.28, −0.03, 0.43) (6 valleys, 0.22 eV lower). Here k is in the reciprocal axes of the conventional cell. Valleys with a barrier of under 15 meV between them count as one. Where two bands cross, the interpolation can make the crossing look like a valley.", "The sums count the calculated bands' states within 1.2 eV of the band edges, with BoltzTraP2's limit on the Fermi function's argument (fd._FD_XMAX) set to 60. For the second set, our script finds the mean squared velocity at each energy in bins of 0.005 meV, on up to eight randomly shifted k-meshes.", "BoltzTraP2 interpolated the bands from 393 k-points that symmetry leaves distinct, and misses further points near the edges by about 1 meV. The crystal's lattice planes lie up to 9.1 Å apart, so each k-point near a band edge was put on a line of 16 across the zone, at right angles to those planes. As a check, the sums were repeated with lines of half as many, and with a Fourier series that is smoother from one line to the next, each time with other random shifts. That changes the given tables of Seebeck coefficients and conductivities by 4% or less, with a coefficient's size taken as at least 86 μV/K and at most 500.", "The highest power factor is sought among the dopings of 10¹⁷ to 10²¹ per cm³ that give the coefficient the carriers' own sign, and leave the Fermi level within 0.5 eV of the gap. At 600 and 900 K it is still rising at one of those limits."]}, "run_times": {"this_property": ["r²SCAN+SOC single point with band energies, 5 runs (25 atoms, 32 k-points): from 12 s (bands at 4 k-points) to 41 s (bands at 49 k-points) on 16 vCPUs (AMD EPYC), summing to 2.5 min.", "Gaussian-process model of a hybrid's correction to the bands, 3 runs: 2 s each on 4 vCPUs (AMD EPYC), summing to 6 s.", "HSE06+SOC single point with band energies, 5 runs (25 atoms, 16 k-points, bands at 6 k-points, light settings): 1.8 to 2.1 min each on 32 vCPUs (AMD EPYC), summing to 9.8 min.", "r²SCAN+SOC single point with band energies, 4 runs (25 atoms, 32 k-points): from 54 s to 9.0 min (both of those: bands at 69 k-points) on 16 vCPUs (Intel Xeon), summing to 14 min.", "BoltzTraP2, band interpolation and Boltzmann transport, 3 runs (25 atoms, 26 bands): from 27 s (197 irreducible k-points) to 35 s (393 irreducible k-points) on 4 vCPUs (AMD EPYC), summing to 91 s.", "BoltzTraP2, band interpolation and search for valleys (25 atoms, 26 bands, 121 irreducible k-points): 2 s on 4 vCPUs (AMD EPYC).", "Together these used 9.7 vCPU-hours."]}}